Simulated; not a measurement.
{"formula": "MgTiRhIr", "space_group": "F-43m", "property": "Mössbauer parameters", "of": {"nucleus": "193Ir"}, "method": {"name": "r²SCAN", "program": "dft", "known_error": "In our tests its isomer shifts missed 7 measured ones by 0.12 mm/s on average, of a range of 2.5, but none was in an alloy."}, "notes": ["The parameters are for atoms at rest. They are calculated with harder PAW data than usual. Velocities are for the γ ray of 73 keV.", "The isomer shift is against Ir metal, from the density at the nucleus by a straight line that is fitted to the measured shifts of 7 sites. So few sites make the known error itself unsure, and five of them are complex ions, which we calculated in salts of our own choice.", "The values leave out spin–orbit coupling."], "structure": {"cell": {"a": 6.149}, "sites": [["Mg", "4a", 0, 0, 0], ["Ti", "4b", 0.5, 0.5, 0.5], ["Rh", "4c", 0.25, 0.25, 0.25], ["Ir", "4d", 0.75, 0.75, 0.75]], "relaxed_in": "r²SCAN", "starting_structure": "a calculated one from the Alexandria database"}, "values": {"sites": {"Ir": {"isomer_shift_mm_per_s": 0.8, "quadrupole_splitting_mm_per_s": 0}}}, "ground_state": {"method": "r²SCAN", "program": "dft", "energy_above_hull_meV_per_atom": 0, "magnetic_order": "none"}, "notes_on_the_results": {"notes": ["By Löwdin's projections, Ir's d orbitals hold 8.26 electrons. These counts move charge from anions to cations, so they compare only between sites with like neighbours, and to about 0.03 electron."]}, "run_times": {"this_property": ["r²SCAN single point with electric field gradients, 2 runs (4 atoms, 800 eV cutoff): 41 s (19×19×19 k-mesh) and 2.0 min (26×26×26 k-mesh) on 4 vCPUs (AMD EPYC).", "r²SCAN single point (4 atoms, 15×15×15 k-mesh): 13 s on 4 vCPUs (AMD EPYC).", "Together these used 11 vCPU-minutes."]}}